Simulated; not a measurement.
{"formula": "Rb2NaTiCl6", "space_group": "C2/m", "property": "band gap", "method": {"name": "HSE06, without phonons or spin–orbit coupling", "program": "dft", "known_error": "In our tests on 44 magnetic insulators of 3d metals, HSE06 missed the measured gap, mostly an edge of absorption, by 0.7 eV on average, and was usually too wide."}, "notes": ["Whether the gap is direct is judged in the zone of the magnetic cell, which is twice as large as the crystal's primitive cell and folds its bands.", "Excitations within a partly filled d shell can absorb light far below this gap.", "The remaining notes are on the crystal's structure and ground state.", "r²SCAN+U+rVV10 can choose the wrong magnetic order, or give one to a crystal that really has none.", "A U can give moments to a compound with one d electron that really has none, as it does the metal SrVO₃, and VO₂, whose ions really pair.", "With a U, an order of the d orbitals can distort a crystal far more than it really does."], "caution": "The crystal's structure or ground state is in some doubt; see the notes after the results.", "values": {"band_gap_eV": 2.8, "gap_type": "indirect", "least_direct_gap_eV": 2.84, "sizes_of_the_largest_moments_within_atomic_spheres_μB": {"Ti": 0.82}}, "structure": {"cell": {"a": 12.219, "b": 7.015, "c": 6.402, "beta": 90.69}, "sites": [["Rb", "4i", 0.3323, 0, 0.7146], ["Na", "2a", 0, 0, 0], ["Ti", "2c", 0, 0, 0.5], ["Cl", "4i", 0.1642, 0, 0.282], ["Cl", "8j", 0.0816, 0.2468, 0.7191]], "relaxed_in": "r²SCAN+U+rVV10 (U = 1.4 eV on Ti)", "starting_structure": "a calculated one, made by putting other elements into a structure from the Materials Project or the Crystallography Open Database and relaxing it with the learned potential PET-OMat"}, "ground_state": {"method": "r²SCAN+U+rVV10", "program": "dft", "energy_above_hull_meV_per_atom": 7, "band_gap_eV": 1.82, "magnetic_order": "antiferromagnetic", "kind_of_order_is_decided_in_this_method": false}, "notes_on_the_results": {"notes": ["The remaining notes are on the crystal's structure and ground state.", "The crystal's relaxation began in space group P-3m1 with 10 atoms in the primitive cell, and didn't keep that symmetry.", "The magnetic order is undecided, since the lowest states are too close to rank with confidence.", "The gap depends on the order: in r²SCAN+U+rVV10 and on the same k-points, another state, with a net moment of 1.0 μB per formula unit, has a gap that is 0.18 eV narrower."]}, "run_times": {"this_property": ["HSE06 single point with band energies (20 atoms, 18 k-points, bands at 4 k-points, spin-polarised): 2.5 min on 16 vCPUs (Intel Xeon)."]}}